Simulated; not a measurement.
{"formula": "YRh4ZnGa2", "space_group": "P4/mmm", "property": "relaxed structure and formation energy", "method": {"name": "r²SCAN", "program": "dft", "known_error": "On alloys and other crystals with few anions or none in our tests, it missed measured formation enthalpies by 0.05 eV per atom and volumes by 1.5% on average. Its competing phases and elements may have used any of our builds. Put on one zero, their energies agreed within 0.13 meV per atom in nine of ten, but about one magnetic run in fifty ended in another state."}, "notes": ["A learned potential took the relaxation's first steps, and DFT finished it. No distortion of lower symmetry was looked for, except any that an order of spins or orbitals brings, so the crystal may be unstable against one.", "The hull is built from a list of measured and predicted phases of these elements, in the same method. Most of those were relaxed by a learned potential and then loosely by DFT, which in a few left the potential's cell as it was.", "In our tests the cohesive energies of 22 transition metals missed by 0.4 eV per atom on average, and a compound carries its elements' errors in proportion.", "The states at the Fermi level are averaged over about 0.1 eV.", "A label such as Ga1 counts that element's sites, in the structure's order.", "The formation energy is relative to hcp Y (ferromagnetic in r²SCAN, unlike the real metal; the moments lower that metal by about 40 meV per Y atom), fcc Rh, hcp Zn and α-Ga.", "Our list of phases has no other structure of this formula, so none was compared."], "structure": {"cell": {"a": 4.35, "c": 6.283}, "sites": [["Y", "1a", 0, 0, 0], ["Rh", "4i", 0, 0.5, 0.2709], ["Zn", "1d", 0.5, 0.5, 0.5], ["Ga", "1b", 0, 0, 0.5], ["Ga", "1c", 0.5, 0.5, 0]], "relaxed_in": "r²SCAN", "before_relaxation": {"source": "a calculated one from the Open Quantum Materials Database", "space_group": "P4/mmm", "cell": {"a": 4.406, "c": 6.321}, "sites": [["Y", "1a", 0, 0, 0], ["Rh", "4i", 0, 0.5, 0.2702], ["Zn", "1d", 0.5, 0.5, 0.5], ["Ga", "1b", 0, 0, 0.5], ["Ga", "1c", 0.5, 0.5, 0]]}}, "values": {"formation_energy_eV_per_atom": -0.755, "energy_above_hull_meV_per_atom": 30, "cohesive_energy_eV_per_atom": 4.88, "band_gap_eV": 0.0, "states_at_fermi_level_per_eV_per_atom": 0.19, "unenhanced_sommerfeld_coefficient_mJ_per_K2_per_mol_of_atoms": 0.46, "density_g_per_cm3": 9.85, "volume_Å3_per_atom": 14.86, "magnetic_order": "none", "dimensions_of_bonding": 3, "is_polar": false, "nearest_neighbours_Å": {"Rh–Ga": 2.61, "Rh–Zn": 2.61, "Y–Rh": 2.76}, "neighbours": {"Y": "8 Rh at 2.76 Å and 6 Ga (4 at 3.08 and 2 at 3.14 Å)", "Rh": "2 Zn at 2.61 Å, 4 Ga (2 at 2.61 and 2 at 2.76 Å), 2 Y at 2.76 Å and 5 Rh (1 at 2.88 and 4 at 3.08 Å)", "Zn": "8 Rh at 2.61 Å and 6 Ga (4 at 3.08 and 2 at 3.14 Å)", "Ga1": "8 Rh at 2.61 Å, 4 Zn at 3.08 Å and 2 Y at 3.14 Å", "Ga2": "8 Rh at 2.76 Å, 4 Y at 3.08 Å and 2 Zn at 3.14 Å"}, "lowest_mixture_of_other_formulas": [{"formula": "YRh2Ga", "space_group": "R-3m", "share_of_atoms": 0.5, "formation_energy_eV_per_atom": -0.894, "structure_is_from": "Alexandria"}, {"formula": "Rh2ZnGa", "space_group": "Fm-3m", "share_of_atoms": 0.5, "formation_energy_eV_per_atom": -0.676, "structure_is_from": "the Materials Project"}], "energy_above_that_mixture_meV_per_atom": 30}, "notes_on_the_results": {"notes": ["No lower state came from starting with parallel spins."]}, "run_times": {"relaxation_and_ground_state": ["The learned potential PET-MAD, first guess at the structure, which DFT may not use (8 atoms): 10 s on 4 vCPUs (Intel Xeon).", "r²SCAN single point, 5 runs (8 atoms): from 7 s (72 k-points, spin-polarised) to 12 s (256 k-points, spin-polarised, light settings) on 4 vCPUs, summing to 47 s.", "r²SCAN relaxation (8 atoms, 288 k-points, 5 steps): 15 s on 4 vCPUs (AMD EPYC).", "r²SCAN single point with band energies (8 atoms, 392 k-points, bands at 186 k-points): 19 s on 4 vCPUs (Intel Xeon).", "Together these used 6.1 vCPU-minutes."]}}